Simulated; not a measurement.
{"reaction": "Ge(NiPr2)4 → GeH(NiPr2)3 + iPrN=CMe2", "what": "β-Hydride elimination from NiPr2 in tetrakis(diisopropylamino)germane, in the gas", "ligands": {"NiPr2": "diisopropylamido"}, "about": "Each species is calculated as one uncharged molecule in vacuum, in its lowest form found, whatever its form in a real solid, liquid or vapour. Molecules are chosen to fill series, and some have never been made.", "series": ["β-Hydride elimination from NiPr2 in M(NiPr2)4, in the gas", "β-Hydride elimination from X in GeX4, in the gas", "β-Hydride elimination from NiPr2 in Ge(NiPr2)Z3, in the gas"], "method": {"program": "The DFT code, in Gaussian basis sets, with all electrons and scalar relativity (X2C).", "structures": "Shapes, conformers and spins were searched with the learned potential OrbMol-v2. The lowest few of each spin were then relaxed in PBE0-D3(BJ), which also gave the harmonic vibrations. That used x2c-TZVPPall on C and H, and the energies' basis on other atoms.", "energies": "Single points on those structures, each with a search for lower electronic states, in x2c-TZVPPall (quadruple zeta from K on) with added diffuse functions, and with no counterpoise correction. Open shells are unrestricted, and so is a singlet where that lowers it. Each species has the spin that is lowest in ωB97M-V, which is the main method. ωB97M(2) is a double hybrid.", "thermal_terms": "An ideal gas at 1 bar, of rigid rotors with PBE0-D3(BJ)'s unscaled harmonic vibrations. The entropy of modes under about 100 cm⁻¹ is damped by Grimme's formula. Only one conformer counts, so entropies and free energies of floppy molecules are rough. All the methods share these terms, and the spin–orbit shift.", "charges_and_bond_orders": "Intrinsic charges and spin populations come from the DFT code's own form of intrinsic atomic orbitals, and bond orders are Wiberg–Mayer indices in similar orbitals.", "spin_orbit_coupling": "Only degenerate radicals' first-order lowering is counted, from their PBE0 orbitals, or for a free atom from the DFT code's built-in PBE atom."}, "check_against_measurements": "This kind of step is unchecked, as the check had no such case. On 16 measured enthalpies of reductive elimination (of H2, CH4, SiH4 or a halogen, mostly from groups 13 and 14), ωB97M-V is off by a mean of 11 kJ/mol (3.7%), and passes the marks that were set beforehand.", "check_of_the_search": "Of 139 random reactions that were searched again, with 2.5 times the effort and other random starts, 0 of 263 species and 2 of 32 saddles came out over 4 kJ/mol lower. The largest fall in a barrier was 41 kJ/mol (13%). The reaction enthalpies moved by a mean of 0.1 kJ/mol (0.04%). That leaves out 1 whose repeat hadn't ended.", "products_less_reactants": {"enthalpy_at_298_K_kJ_per_mol": {"ωB97M-V": 17.9, "PBE0-D3(BJ)": 12.9, "r²SCAN-D4": 1.0, "ωB97M(2)": 13.4}, "agreement": "The 4 values leave its sign open, as at least one is within 4 kJ/mol of zero. They span 17 kJ/mol, or 94% of ωB97M-V's.", "its_parts_kJ_per_mol": {"ωB97M-V electronic energy": 40.2, "spin–orbit shift": 0.0, "PBE0-D3(BJ) zero-point energy": -26.9, "heating to 298 K": 4.6}, "PBE0-D3(BJ)_entropy_at_298_K_J_per_mol_K": 249, "ωB97M-V_Gibbs_energy_at_1_bar_kJ_per_mol": {"298 K": -56, "500 K": -104, "700 K": -151}, "D3(BJ)_dispersion's_part_of_PBE0's_value_kJ_per_mol": 63.0}, "barrier": {"path": "One step, in the reactant's spin, in which a hydrogen moves from the ligand's β carbon to the centre, through a four-membered ring. No other mechanism was searched, and one may be faster.", "search": "It's the lowest found in 56 tries with the learned potential OrbMol-v2, refined in PBE0-D3(BJ). Only the potential's own saddle, which lies close by, was followed downhill to both sides.", "check_against_measurements": "This reaction counts as unchecked, as the check had too few cases like it. A check on 9 measured activation energies (of β-hydride elimination from alkyls of B, Al and Ga, and of the decay of SiH4, Si2H6 and GeH4) missed its marks, as only 5 gave a saddle in PBE0. With ωB97M-V added for such saddles, 9 of the same cases give one, and ωB97M-V is off by a mean of 10 kJ/mol (6.3%), and most on Si2H6, whose saddle lies under its products. Its changes between like molecules are 83% off, and too few are clear for a verdict.", "from_the_separate_reactants_to_the_saddle_without_tunnelling": {"enthalpy_at_298_K_kJ_per_mol": {"ωB97M-V": 272.9, "PBE0-D3(BJ)": 256.4, "r²SCAN-D4": 239.6, "ωB97M(2)": 270.8}, "agreement": "The 4 values agree on its sign. They span 33 kJ/mol, or 12% of ωB97M-V's.", "its_parts_kJ_per_mol": {"ωB97M-V electronic energy": 292.6, "spin–orbit shift": 0.0, "PBE0-D3(BJ) zero-point energy": -20.4, "heating to 298 K": 0.7}, "PBE0-D3(BJ)_entropy_at_298_K_J_per_mol_K": 7, "ωB97M-V_Gibbs_energy_at_1_bar_kJ_per_mol": {"298 K": 271, "500 K": 271, "700 K": 272}, "D3(BJ)_dispersion's_part_of_PBE0's_value_kJ_per_mol": 5.6}, "saddle_in_PBE0-D3(BJ)": {"imaginary_wavenumber_cm⁻¹": 587, "breaking": [{"bond": "C–H", "length_Å": 1.296, "order": 0.54}, {"bond": "Ge–N", "length_Å": 2.512, "order": 0.21}], "forming": [{"bond": "Ge–H", "length_Å": 1.765, "order": 0.28}], "moving_hydrogen's_intrinsic_charge_e": -0.03, "centre's_intrinsic_charge_e": 1.23, "atoms_Å": "Ge 0.000 0.000 0.000; C 0.414 2.376 2.910; C -0.661 1.928 1.918; C -1.871 2.853 2.029; N -0.179 1.711 0.557; C 0.166 2.793 -0.363; C 0.801 4.023 0.272; C -1.023 3.197 -1.232; H 1.362 1.886 2.695; H 0.577 3.453 2.877; H 0.111 2.122 3.929; H -0.999 0.939 2.246; H -2.693 2.545 1.385; H -1.615 3.884 1.786; H -2.233 2.846 3.060; H 0.922 2.383 -1.035; H 1.660 3.766 0.888; H 1.145 4.688 -0.523; H 0.095 4.586 0.881; H -1.435 2.326 -1.745; H -0.718 3.923 -1.990; H -1.817 3.648 -0.635; C 1.476 1.252 -3.355; C 1.686 0.182 -2.282; C 2.685 -0.858 -2.766; N 0.444 -0.358 -1.723; C -0.376 -1.338 -2.441; C 0.154 -2.771 -2.463; C -0.748 -0.894 -3.849; H 0.657 1.924 -3.101; H 2.388 1.848 -3.446; H 1.267 0.828 -4.337; H 2.169 0.647 -1.426; H 3.628 -0.358 -2.998; H 2.882 -1.594 -1.988; H 2.355 -1.364 -3.675; H -1.305 -1.377 -1.875; H 1.046 -2.885 -3.076; H -0.615 -3.431 -2.871; H 0.387 -3.121 -1.457; H 0.097 -0.949 -4.536; H -1.527 -1.554 -4.238; H -1.130 0.128 -3.856; C -2.642 -3.100 0.063; C -1.643 -2.188 0.765; C -1.750 -2.355 2.283; N -1.647 -0.804 0.310; C -2.863 -0.011 0.172; C -3.809 -0.070 1.366; C -3.636 -0.246 -1.129; H -2.539 -3.049 -1.021; H -2.467 -4.133 0.370; H -3.672 -2.853 0.322; H -0.654 -2.574 0.497; H -1.064 -1.676 2.791; H -1.492 -3.378 2.569; H -2.757 -2.154 2.648; H -2.507 1.019 0.110; H -4.597 0.676 1.246; H -3.286 0.137 2.299; H -4.296 -1.042 1.455; H -4.078 -1.241 -1.180; H -4.448 0.481 -1.208; H -2.989 -0.114 -1.997; C 2.017 -1.005 2.960; C 1.895 -1.070 1.443; C 2.043 -2.506 0.958; N 2.431 -0.106 0.625; C 3.492 0.720 1.132; C 4.797 -0.054 1.358; C 3.791 1.835 0.141; H 3.026 -1.294 3.261; H 1.324 -1.706 3.428; H 1.822 -0.008 3.349; H 0.607 -0.976 1.339; H 1.874 -2.555 -0.116; H 3.079 -2.806 1.138; H 1.380 -3.204 1.477; H 3.239 1.206 2.095; H 4.681 -0.857 2.086; H 5.595 0.604 1.715; H 5.114 -0.506 0.414; H 2.898 2.414 -0.087; H 4.552 2.514 0.530; H 4.166 1.410 -0.794"}}, "rates": {"method": "Transition-state theory for this one path, with no tunnelling or recrossing. It's capped where the step or its reverse would outrun the collisions of hard spheres 5 Å across. It's the forward rate alone, in the high-pressure limit, so a small molecule at a reactor's pressure can be far slower, and a surface far faster. The rates aren't checked against measurements, and an error of 10 kJ/mol changes one 8-fold at 300 °C. The methods share their entropies, whose error can be tenfold too, and isn't in the spread.", "200 °C": {"log10_of_the_rate_per_s": {"ωB97M-V": -16.9, "PBE0-D3(BJ)": -15.1, "r²SCAN-D4": -13.2, "ωB97M(2)": -16.7}, "spread_across_methods_in_powers_of_ten": 3.7, "in_ωB97M-V": {"set_by": "the saddle", "ΔH_kJ_per_mol": 273, "log10_of_the_prefactor_of_exp(−ΔH/RT)_per_s": 13.2}}, "300 °C": {"log10_of_the_rate_per_s": {"ωB97M-V": -11.6, "PBE0-D3(BJ)": -10.1, "r²SCAN-D4": -8.6, "ωB97M(2)": -11.4}, "spread_across_methods_in_powers_of_ten": 3.0, "in_ωB97M-V": {"set_by": "the saddle", "ΔH_kJ_per_mol": 273, "log10_of_the_prefactor_of_exp(−ΔH/RT)_per_s": 13.2}}, "400 °C": {"log10_of_the_rate_per_s": {"ωB97M-V": -7.9, "PBE0-D3(BJ)": -6.6, "r²SCAN-D4": -5.3, "ωB97M(2)": -7.7}, "spread_across_methods_in_powers_of_ten": 2.6, "in_ωB97M-V": {"set_by": "the saddle", "ΔH_kJ_per_mol": 273, "log10_of_the_prefactor_of_exp(−ΔH/RT)_per_s": 13.3}}}, "species": [{"species": "Ge(NiPr2)4", "name": "tetrakis(diisopropylamino)germane", "formula": "C24H56GeN4", "spin": "singlet", "starts_relaxed": {"by the learned potential": 64, "by DFT, until clearly higher": 2}, "in_PBE0-D3(BJ)": {"bonds_to_the_centre": [{"ligand": "NiPr2", "count": 3, "distances_Å": {"Ge–N": 1.858}, "bond_order": 0.82, "relaxed_force_constant_N_per_m": 298, "ligand's_intrinsic_charge_e": -0.33}, {"ligand": "NiPr2", "count": 1, "distances_Å": {"Ge–N": 1.848}, "bond_order": 0.83, "relaxed_force_constant_N_per_m": 313, "ligand's_intrinsic_charge_e": -0.31}], "angles_degrees": {"N–Ge–N": [105, 108, 109, 111, 112, 113]}, "centre's_charge_e": {"intrinsic": 1.26, "Bader": 2.19}, "dipole_moment_D": 0.31, "highest_filled_level_eV": -5.63, "orbital_gap_eV": 5.37, "zero_point_energy_kJ_per_mol": 2062.5, "entropy_at_298_K_J_per_mol_K": 915, "strongest_harmonic_infrared_bands_[cm⁻¹,km/mol]": [[983, 207], [1260, 369], [3050, 198], [3058, 173], [3124, 258]], "atoms_Å": "Ge 0.000 0.000 0.000; C -0.182 2.934 2.472; C -1.104 2.148 1.540; C -2.448 2.876 1.476; N -0.550 1.758 0.247; C -0.188 2.736 -0.769; C 0.891 3.745 -0.374; C -1.367 3.465 -1.414; H 0.799 2.472 2.542; H -0.057 3.967 2.153; H -0.615 2.953 3.476; H -1.297 1.202 2.051; H -3.130 2.425 0.755; H -2.322 3.926 1.208; H -2.924 2.850 2.459; H 0.258 2.132 -1.558; H 1.720 3.257 0.140; H 1.285 4.225 -1.274; H 0.508 4.537 0.270; H -2.170 2.770 -1.663; H -1.040 3.950 -2.338; H -1.778 4.244 -0.771; C 2.464 0.706 -2.848; C 1.650 -0.489 -2.341; C 1.667 -1.591 -3.398; N 0.340 -0.145 -1.811; C -0.824 0.062 -2.669; C -1.490 -1.224 -3.164; C -0.601 0.996 -3.856; H 2.442 1.533 -2.136; H 3.507 0.416 -2.996; H 2.087 1.079 -3.801; H 2.192 -0.898 -1.490; H 2.702 -1.870 -3.605; H 1.139 -2.484 -3.065; H 1.226 -1.265 -4.341; H -1.564 0.556 -2.027; H -0.910 -1.708 -3.949; H -2.476 -0.996 -3.580; H -1.622 -1.934 -2.350; H 0.039 0.538 -4.611; H -1.560 1.211 -4.333; H -0.154 1.943 -3.559; C -1.760 -3.395 1.488; C -1.344 -2.576 0.266; C -0.005 -3.086 -0.240; N -1.380 -1.130 0.496; C -2.702 -0.538 0.711; C -3.184 -0.569 2.165; C -3.795 -1.075 -0.206; H -2.799 -3.225 1.764; H -1.648 -4.460 1.272; H -1.139 -3.157 2.354; H -2.070 -2.813 -0.524; H 0.324 -2.538 -1.119; H -0.110 -4.137 -0.514; H 0.776 -3.016 0.516; H -2.588 0.511 0.441; H -3.949 0.195 2.322; H -2.363 -0.378 2.857; H -3.626 -1.528 2.436; H -4.059 -2.111 0.019; H -4.700 -0.478 -0.071; H -3.504 -1.015 -1.255; C 0.990 -0.312 3.503; C 1.282 -1.162 2.265; C 2.380 -2.170 2.585; N 1.482 -0.429 1.018; C 2.741 0.243 0.713; C 3.277 1.202 1.773; C 3.889 -0.692 0.301; H 1.845 0.285 3.819; H 0.715 -0.964 4.336; H 0.156 0.364 3.323; H 0.370 -1.736 2.103; H 2.618 -2.797 1.726; H 3.299 -1.682 2.913; H 2.051 -2.817 3.400; H 2.523 0.864 -0.161; H 2.538 1.943 2.066; H 4.146 1.731 1.374; H 3.607 0.669 2.666; H 3.534 -1.541 -0.282; H 4.615 -0.142 -0.302; H 4.419 -1.086 1.168"}}, {"species": "GeH(NiPr2)3", "name": "tris(diisopropylamino)germane", "formula": "C18H43GeN3", "spin": "singlet", "starts_relaxed": {"by the learned potential": 60, "by DFT, until clearly higher": 2}, "in_PBE0-D3(BJ)": {"bonds_to_the_centre": [{"ligand": "H", "count": 1, "distances_Å": {"Ge–H": 1.534}, "bond_order": 0.87, "relaxed_force_constant_N_per_m": 259, "ligand's_intrinsic_charge_e": -0.14}, {"ligand": "NiPr2", "count": 3, "distances_Å": {"Ge–N": 1.832}, "bond_order": 0.84, "relaxed_force_constant_N_per_m": 343, "ligand's_intrinsic_charge_e": -0.32}], "angles_degrees": {"H–Ge–N": [107, 108, 112], "N–Ge–N": [106, 109, 115]}, "centre's_charge_e": {"intrinsic": 1.06, "Bader": 2.02}, "dipole_moment_D": 0.48, "highest_filled_level_eV": -5.63, "orbital_gap_eV": 5.41, "zero_point_energy_kJ_per_mol": 1561.0, "entropy_at_298_K_J_per_mol_K": 777, "strongest_harmonic_infrared_bands_[cm⁻¹,km/mol]": [[1237, 227], [1267, 138], [3044, 151], [3051, 170], [3119, 353]], "atoms_Å": "Ge 0.000 0.000 0.000; H 0.287 1.433 -0.464; C 2.617 -0.888 2.969; C 2.077 -0.034 1.829; C 3.118 1.000 1.390; N 1.476 -0.793 0.741; C 2.126 -1.911 0.078; C 3.578 -1.681 -0.328; C 1.980 -3.236 0.827; H 2.905 -0.247 3.806; H 1.867 -1.596 3.321; H 3.504 -1.449 2.670; H 1.247 0.544 2.253; H 4.053 0.537 1.077; H 3.344 1.679 2.217; H 2.739 1.596 0.559; H 1.567 -2.032 -0.853; H 3.682 -0.766 -0.912; H 4.243 -1.615 0.534; H 3.924 -2.516 -0.941; H 0.936 -3.406 1.100; H 2.303 -4.067 0.194; H 2.576 -3.267 1.739; C -0.749 -3.407 -1.921; C -1.339 -2.162 -1.264; C -2.790 -1.969 -1.695; N -0.521 -0.974 -1.456; C -0.343 -0.480 -2.815; C 1.127 -0.241 -3.136; C -1.171 0.764 -3.131; H 0.264 -3.596 -1.565; H -0.714 -3.310 -3.008; H -1.360 -4.282 -1.693; H -1.347 -2.351 -0.186; H -3.386 -2.855 -1.463; H -3.230 -1.111 -1.187; H -2.859 -1.800 -2.772; H -0.691 -1.274 -3.483; H 1.252 0.110 -4.163; H 1.552 0.518 -2.474; H 1.706 -1.157 -3.011; H -1.087 1.028 -4.188; H -2.223 0.602 -2.899; H -0.824 1.620 -2.549; C -2.790 -1.645 2.200; C -1.414 -0.988 2.288; C -1.124 -0.580 3.730; N -1.250 0.099 1.335; C -2.060 1.293 1.535; C -2.851 1.677 0.292; C -1.249 2.478 2.052; H -3.002 -1.982 1.186; H -2.852 -2.504 2.872; H -3.579 -0.947 2.491; H -0.664 -1.739 2.017; H -1.187 -1.447 4.391; H -0.127 -0.151 3.827; H -1.847 0.156 4.089; H -2.794 1.046 2.309; H -2.186 1.935 -0.535; H -3.486 2.544 0.487; H -3.484 0.851 -0.032; H -1.894 3.336 2.261; H -0.508 2.792 1.313; H -0.720 2.214 2.968"}}, {"species": "iPrN=CMe2", "name": "N-isopropyl-2-propanimine", "formula": "C6H13N", "smiles": "CC(C)=NC(C)C", "spin": "singlet"}], "run_times": ["search over shapes, conformers and spins, with the learned potential OrbMol-v2, 3 runs (20 to 85 atoms): 51 to 2,980 s each on 4 vCPUs (AMD EPYC).", "PBE0-D3(BJ) relaxations and vibrations, in the DFT code (85 atoms): 130 s on one H200.", "single points in four functionals, with PBE0's charges and bond orders, in the DFT code, 2 runs (85 atoms): 64 to 67 s each on one H200.", "PBE0-D3(BJ) relaxations and vibrations, in the DFT code (65 atoms): 1,316 s on 32 vCPUs (AMD EPYC).", "single points in four functionals, with PBE0's charges and bond orders, in the DFT code (65 atoms): 630 s on 32 vCPUs (AMD EPYC).", "PBE0-D3(BJ) relaxations and vibrations, in the DFT code (20 atoms): 37 s on 8 vCPUs (AMD EPYC).", "single points in four functionals, with PBE0's charges and bond orders, in the DFT code (20 atoms): 65 s on 8 vCPUs (AMD EPYC).", "search for the saddle point, with the learned potential OrbMol-v2 (85 atoms): 11,462 s on 4 vCPUs (AMD EPYC).", "PBE0-D3(BJ) saddle search and vibrations, in the DFT code (85 atoms): 85 s on one H200."]}